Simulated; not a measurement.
{"formula": "Ca2Rh3PdGe4", "space_group": "P-4m2", "property": "optical response and colour of a metal", "method": {"name": "r²SCAN", "program": "dft", "known_error": "In our tests on 21 metals, its reflectance near 633 nm missed the measured one by 4 percentage points in the median, but by 19 to 28 in copper, TiN and AuAl₂, and in an earlier test by 38 in VN."}, "notes": ["The spectrum is that of independent particles, without local fields or spin–orbit coupling. The free electrons' damping isn't calculated, but taken as 0.1 eV. The transitions between bands are smeared by 0.1 eV, and their lifetimes, which would smooth peaks and dips, are left out.", "A reflectance is a flat surface's at normal incidence, and the colour is that of its mirror reflection in daylight. They and ε are means over polarisations. The film is free-standing and has that mean ε, and the sunlight is AM1.5G. The sphere is far smaller than the wavelength, and a value for a range is a mean over photon energy.", "The lowest plasmon is taken as the first energy at which ε₁ rises through zero with an ε₂ under 2, or under 5 if that zero is sharp. The strongest peak of energy loss can lie far higher. Over 8 eV ε₁ often grazes zero, so the plasmon can be many eV wide, and another zero could have counted. Its energy hasn't been tested against measurement."], "values": {"unscreened_plasma_energy_of_free_electrons_eV": 4.04, "least_unscreened_plasma_energy_over_polarisations_eV": 2.95, "polarisation_of_plasmon_and_onset": "across c", "lowest_plasmon_eV": 14.91, "interband_onset_eV": null, "reflectance_percent": {"450 nm": 47, "550 nm": 56, "633 nm": 68, "650 nm": 71}, "permittivity_at_633_nm": {"ε1": -9.7, "ε2": 8.6}, "interband_ε2": {"0.5 eV": 100, "0.75 eV": 64, "1 eV": 37, "1.25 eV": 36, "1.5 eV": 21, "2 eV": 8.2, "3 eV": 6.9, "5 eV": 6.3}, "plasmonic_quality_−ε1/ε2_at_633_nm": 1.1, "colour_CIELAB": {"L*": 80, "a*": 5, "b*": 11, "C*": 12}, "sunlight_absorbed_by_an_opaque_piece_percent": 34, "daylight_through_a_10_nm_film_percent": 42, "width_of_hyperbolic_range_eV": 0.0, "absorption_of_a_small_sphere_in_water_um2_per_um3": {"400 to 700 nm": 29, "700 to 1350 nm": 4.3}, "mean_interband_ε2_from_800_to_2500_nm": 48}, "structure": {"cell": {"a": 4.212, "c": 10.147}, "sites": [["Ca", "2g", 0, 0.5, 0.2552], ["Rh", "1a", 0, 0, 0], ["Rh", "2g", 0, 0.5, 0.6278], ["Pd", "1b", 0.5, 0.5, 0], ["Ge", "1c", 0.5, 0.5, 0.5], ["Ge", "1d", 0, 0, 0.5], ["Ge", "2g", 0, 0.5, 0.8675]], "relaxed_in": "r²SCAN", "starting_structure": "a calculated one from the Alexandria database"}, "ground_state": {"method": "r²SCAN", "program": "dft", "energy_above_hull_meV_per_atom": 85, "magnetic_order": "none"}, "notes_on_the_results": {"notes": ["The free electrons' plasma energy is 4.04 eV (4.5 across c and 2.9 along c). The plasmon is given for light polarised across c, where the crystal conducts best. That polarisation's ε₁ first rises through zero at 2.95 eV, but with an ε₂ of 6.7 that is too damped to count as a plasmon. The lowest zero that is sharp, or has little loss, is the plasmon at 14.91 eV.", "For light polarised across c, the ε₂ of the transitions between bands is already over 1 at 0.3 eV, the lowest energy that is looked at, so no onset is given. A clear window, in which it stays under 1 just above the plasmon, is looked for only where the plasmon lies under 5 eV.", "At 633 nm, by axis, ε is −6.8 + 9.0i across c and −15 + 7.7i along c. Depending on the polarisation, it reflects 61% across c and 81% along c, a contrast of 20 points.", "The absorption of a small sphere of it in water has no strong, clear peak between 0.5 and 5 eV. The sphere's plasmon needs ε₁ near −3.5 and a small ε₂.", "From 5.55 eV to 6.24 eV, ε₁ is negative for one polarisation and positive for another, and that is the widest of several such stretches. But to count as hyperbolic it has to be larger in size than ε₂ in both, and no such range is 0.05 eV wide. Within that stretch it comes nearest at 5.76 eV, where ε is 2.3 + 6.5i across c and −0.95 + 5.9i along c."]}, "run_times": {"this_property": ["r²SCAN single point with independent-particle optics (10 atoms, 300 k-points, 75-point k-mesh for the optics, 160 bands, k·p interpolation between the k-points): 91 s on 4 vCPUs (AMD EPYC)."]}}